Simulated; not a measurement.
{"formula": "MgZnF4", "space_group": "Pnc2", "property": "spin–orbit splittings at the band edges", "method": {"name": "r²SCAN with spin–orbit coupling", "program": "dft", "known_error": "In our tests on 11 semiconductors with no atom heavier than tellurium, r²SCAN's split-off energies were typically 5% under the measured ones (in Carrier and Wei, arXiv:cond-mat/0403409), while its gaps are usually too narrow, and its spin splittings have had only one test against measurement (Sakano et al., arXiv:1205.3005)."}, "notes": ["The bands, and so the gap, were made self-consistent with spin–orbit coupling, with no atom moved.", "Coordinates of k are in the reciprocal axes of the conventional cell.", "The remaining notes are on the crystal's structure and ground state.", "The gap of a halide in r²SCAN is typically 25 to 35% too narrow, by our tests."], "structure": {"cell": {"a": 5.096, "b": 4.63, "c": 5.606}, "sites": [["Mg", "2a", 0, 0, 0], ["Zn", "2b", 0.5, 0, 0.3183], ["F", "4c", 0.1631, 0.2331, 0.2685], ["F", "4c", 0.3268, 0.7276, 0.5407]], "relaxed_in": "r²SCAN", "starting_structure": "a calculated one from the Alexandria database"}, "values": {"r²SCAN_gap_without_the_coupling_eV": 5.52, "r²SCAN_gap_with_the_coupling_eV": 5.51, "valence_top_at": "zone-boundary point k = (0.5, 0, 0)", "conduction_bottom_at": "Γ", "valence_spin_splitting_meV": 0, "valence_spin_splitting_coefficient_α_eV_Å": "under 0.05", "conduction_spin_splitting_meV": 0, "conduction_spin_splitting_coefficient_α_eV_Å": "under 0.05"}, "ground_state": {"method": "r²SCAN", "program": "dft", "energy_above_hull_meV_per_atom": 6, "magnetic_order": "none"}, "notes_on_the_results": {"notes": ["Without the coupling, neither edge is a threefold level that lies clear of the other bands, so no split-off energy is given.", "Spins at the valence edge: the band's two branches lie within 1 meV of each other. Near the zone-boundary point k = (0.5, 0, 0) they have no splitting that is linear in k, or one with a coefficient under 0.05 eV Å. The fit gives about 0.035, which is too small to be resolved here.", "Spins at the conduction edge: the band's two branches lie within 1 meV of each other. Near Γ they have no splitting that is linear in k, or one with a coefficient under 0.05 eV Å."]}, "run_times": {"this_property": ["r²SCAN+SOC single point with band energies (12 atoms, 72 k-points, with a search for the band edges over many further k-points): 21 s on 16 vCPUs (AMD EPYC)."]}}